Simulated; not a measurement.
{"formula": "Ag2MgSnSe4", "space_group": "I-4", "property": "lattice thermal conductivity", "of": {"temperature_K": 300}, "method": {"name": "the phonons' Boltzmann equation with three-phonon, four-phonon and isotope scattering, and wave-like tunnelling between branches, on forces from r²SCAN+rVV10", "program": "The DFT code, phono3py 4.13 and FourPhonon 1.3, with our own scripts for the force constants", "known_error": "In our tests near 300 K, some in PBEsol, crystals that were too anharmonic for this method or had imaginary modes came out at 0.3 to 4 times the measured value."}, "notes": ["The crystal is taken as perfectly ordered, and any mixing of its elements on one kind of site, as in a solid solution, would usually lower the conductivity, and greatly if their masses differ widely.", "An element's sites are numbered in the order in which the structure lists them.", "Wavevectors q are in the reciprocal axes of the conventional cell.", "The values leave out spin–orbit coupling.", "The remaining notes are on the crystal's structure and ground state.", "r²SCAN+rVV10 puts Cu's and Ag's filled d levels too high, so such a compound's gap is typically 0.6 to 1.1 eV too narrow, and can close."], "caution": "Some of these results are doubtful; see the notes after them.", "values": {"conductivity_W_per_m_K": null}, "structure": {"cell": {"a": 6.075, "c": 11.688}, "sites": [["Ag", "2a", 0, 0, 0], ["Ag", "2c", 0, 0.5, 0.25], ["Mg", "2b", 0, 0, 0.5], ["Sn", "2d", 0, 0.5, 0.75], ["Se", "8g", 0.2378, 0.2527, 0.6245]], "relaxed_in": "r²SCAN+rVV10", "starting_structure": "a calculated one from the Alexandria database"}, "ground_state": {"method": "r²SCAN+rVV10", "program": "dft", "energy_above_hull_meV_per_atom": 19, "magnetic_order": "none"}, "notes_on_the_results": {"notes": ["The conductivity isn't settled, since at 300 K the calculated widths of its phonons are on average 8.0% of their frequencies, and we trust this perturbation theory only up to 8%. Without four-phonon scattering, whose calculated rates are unsure once they are so high, the mean width would be 5.3%. The fitted force constants give no imaginary phonon.", "The solution itself came to 0.42 W/(m K), as a mean over directions. That and the figures below may be far off, and count as no values. In our tests, crystals that were too anharmonic mostly came out at 0.4 to 0.9 times their measured conductivities, but CuI at 4 times. The force constants were fitted to the forces in 178 randomly displaced supercells, with Born charges found by perturbation theory with r²SCAN.", "By direction, the solution came to 0.43 W/(m K) in the plane of a and b, and 0.39 along c.", "The heat capacity is 1.46 MJ/(m³ K). In displacements as large as classical thermal motion's, the cubic forces are 24% of the harmonic ones. The strongest bonds set that figure, which says little of a loosely held atom. Over all the modes, most of which carry little heat, the phonons' widths are on average 8.0% of their frequencies, and would be 5.3% without four-phonon scattering. Four-phonon collisions make 44% of the scattering of those that carry the heat.", "Half of the heat is carried by phonons below 32 cm⁻¹, and nine tenths below 84, in a spectrum that reaches 298 and whose widest gap runs from 193 to 226. Half is carried by free paths of over 2.9 nm, in modes that hold 1.9% of the heat capacity. Half is carried by phonons that are faster than 1.2 km/s, and half by those that live longer than 2.7 ps. These medians follow whichever modes still carry the heat, so more scattering can raise them.", "By frequency, in steps of 10 cm⁻¹ from zero, the shares of the heat are 12, 19, 17, 15, 8, 5, 5, 5, 7 and 2%, with 5% above 100. By branch, counted from the lowest at each wavevector, the first 6 carry 20, 11, 8, 9, 21 and 4%, and the other 18 together 27%.", "These are the 8 modes with the largest shares of the heat on this mesh of 1,210 wavevectors, each with its number of equivalent wavevectors, its frequency, speed and lifetime, and their joint share: branch 5 at q = (0, 0, 1/5), ×2, 19 cm⁻¹, 3.2 km/s, 16 ps, 3.8%; branch 5 at q = (1/11, 0, 1/5), ×8, 27 cm⁻¹, 3.1 km/s, 5.0 ps, 3.4%; branch 1 at q = (1/11, 0, 1/5), ×8, 8 cm⁻¹, 1.1 km/s, 38 ps, 3.2%; branch 1 at q = (1/11, 0, 0), ×4, 7 cm⁻¹, 1.5 km/s, 35 ps, 3.1%; branch 5 at q = (1/11, 1/11, 0), ×4, 26 cm⁻¹, 3.4 km/s, 7.4 ps, 3.0%; branch 2 at q = (1/11, 0, 0), ×4, 9 cm⁻¹, 1.6 km/s, 28 ps, 2.9%; branch 1 at q = (1/11, 1/11, 1/5), ×8, 11 cm⁻¹, 1.2 km/s, 23 ps, 2.1%; branch 5 at q = (1/11, 1/11, 1/5), ×8, 34 cm⁻¹, 3.0 km/s, 3.5 ps, 2.0%. The modes nearest Γ also stand for the longer waves that the mesh misses, so their shares, and those of the lowest frequencies, depend on the mesh. The four-phonon rates are sampled at random, so the lifetime and share of a mode that is scattered mostly that way can be far off.", "It would be 75% higher without four-phonon scattering, 1% higher with one isotope of each element, and 1% lower by relaxation times, which treat every collision as resisting the flow. Tunnelling between modes gives 31% of it, or 0.13 W/(m K), which is left out of the shares of the heat above. Our own correction for the longest sound waves, which phono3py's mesh samples poorly, gives 8% of the conductivity. In grains of 100 nm, whose walls scatter every phonon, it is 0.38 W/(m K), or 90% as much. Of the heat in those grains, tunnelling aside, half is carried below 34 cm⁻¹ and nine tenths below 86, and the lowest three branches carry 36%. With the bulk crystal's tunnelling, the conductivity within such a grain is 0.40 W/(m K) along a, 0.40 along b and 0.36 along c. Tunnelling isn't calculated again for the mean values without four-phonon scattering, with one isotope of each element and in grains, but is held at 0.13 W/(m K).", "By the fitted force constants, the lowest optical mode at Γ is 17 cm⁻¹, moving the atoms mostly perpendicular to c, with 64% of its kinetic energy on Ag (33% on Ag2 and 31% on Ag1) and 32% on Se; and the lowest mode of the waves that double the cell, at the zone-boundary point q = (0, 0, 1), is 20 cm⁻¹, moving the atoms mostly perpendicular to c, with 69% of its kinetic energy on Ag (38% on Ag2 and 31% on Ag1) and 31% on Se. Under 40 cm⁻¹ the fit can be off by tens of cm⁻¹, and can hide a weak instability.", "At 300 K its phonons are strongly damped. Heat then also shifts their frequencies, which is left out, and can change the value by a third or more.", "A separate calculation of its harmonic spectrum, by frozen waves, found no imaginary mode at its own wavevectors."]}, "run_times": {"this_property": ["Drawing of randomly displaced supercells: 2 s on 4 vCPUs (AMD EPYC).", "r²SCAN+rVV10 single point, 138 runs: from 8 s (32 atoms, 2×2×2 k-mesh) to 30 s (40 atoms, 9 k-points) on 16 vCPUs (AMD EPYC), summing to 34 min.", "r²SCAN+rVV10 single point, 44 runs (24 atoms): from 21 s (9 k-points) to 36 s (12 k-points) on 4 vCPUs (AMD EPYC), summing to 20 min.", "r²SCAN DFPT permittivity and Born charges with their ground state (8 atoms, 200 k-points, further k-points of its own for the field's response): 72 s on 16 vCPUs (AMD EPYC).", "phono3py and FourPhonon, phonon Boltzmann transport with three-phonon scattering and randomly sampled four-phonon processes, after a fit of force constants to given forces (8 atoms, 1,210 three-phonon q-points): 2.5 min on 16 vCPUs (Intel Xeon).", "Together these used 11 vCPU-hours."]}}